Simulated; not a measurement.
{"formula": "Sr2Pt2O7", "space_group": "Fd-3m", "property": "optical response and colour of a metal", "method": {"name": "r²SCAN", "program": "dft", "known_error": "In our tests on 21 metals, its reflectance near 633 nm missed the measured one by 4 percentage points in the median, but by 19 to 28 in copper, TiN and AuAl₂, and in an earlier test by 38 in VN."}, "notes": ["The spectrum is that of independent particles, without local fields or spin–orbit coupling. The free electrons' damping isn't calculated, but taken as 0.1 eV. The transitions between bands are smeared by 0.1 eV, and their lifetimes, which would smooth peaks and dips, are left out.", "A reflectance is a flat surface's at normal incidence, and the colour is that of its mirror reflection in daylight. They and ε are means over polarisations. The film is free-standing and has that mean ε, and the sunlight is AM1.5G. The sphere is far smaller than the wavelength, and a value for a range is a mean over photon energy.", "These are the figures of the magnetic order that is given, and can change much with that order. The plasma energy and colour can be far off if the moments are false. Its magnetic order, with its orbitals, has less symmetry than the structure, and so adds to any difference between polarisations. Domains, or warmth, would average that part out.", "The lowest plasmon is taken as the first energy at which ε₁ rises through zero with an ε₂ under 2, or under 5 if that zero is sharp.", "The remaining notes are on the crystal's structure and ground state.", "Without a U, r²SCAN can turn an insulating oxide or halide with moments into a metal.", "r²SCAN can give a metal moments that are too large, or that the real one lacks, and can choose the wrong order."], "caution": "The crystal's structure or ground state is in some doubt; see the notes after the results.", "values": {"unscreened_plasma_energy_of_free_electrons_eV": 1.18, "polarisation_of_plasmon_and_onset": "in the direction in which the crystal conducts best", "lowest_plasmon_eV": null, "interband_onset_eV": null, "reflectance_percent": {"450 nm": 33, "550 nm": 21, "633 nm": 18, "650 nm": 18}, "permittivity_at_633_nm": {"ε1": 5.3, "ε2": 1.8}, "interband_ε2": {"0.5 eV": 29, "0.75 eV": 11, "1 eV": 7.5, "1.25 eV": 3.6, "1.5 eV": 1.8, "2 eV": 1.7, "3 eV": 8.0, "5 eV": 4.0}, "colour_CIELAB": {"L*": 53, "a*": 1, "b*": -16, "C*": 16}, "sunlight_absorbed_by_an_opaque_piece_percent": 72, "daylight_through_a_10_nm_film_percent": 76, "width_of_hyperbolic_range_eV": null, "absorption_of_a_small_sphere_in_water_um2_per_um3": {"400 to 700 nm": 6.3, "700 to 1350 nm": 10}, "mean_interband_ε2_from_800_to_2500_nm": 8.5}, "structure": {"origin_choice": 2, "cell": {"a": 10.481}, "sites": [["Sr", "16c", 0, 0, 0], ["Pt", "16d", 0.5, 0.5, 0.5], ["O", "8a", 0.125, 0.125, 0.125], ["O", "48f", 0.4268, 0.125, 0.125]], "relaxed_in": "r²SCAN", "starting_structure": "a calculated one from the Alexandria database"}, "ground_state": {"method": "r²SCAN", "program": "dft", "energy_above_hull_meV_per_atom": 64, "magnetic_order": "ferromagnetic"}, "notes_on_the_results": {"notes": ["The plasmon is given for light polarised in the direction in which the crystal conducts best. That polarisation's ε₁ first rises through zero at 0.24 eV, but with an ε₂ of 55 that is too damped to count as a plasmon. That polarisation has no plasmon up to 24 eV.", "Up to 8 eV, the mean ε₂ of the transitions between bands has a local peak of 9.7 at 3.2 eV. For light polarised in the direction in which the crystal conducts best, the ε₂ of the transitions between bands is already over 1 at 0.3 eV, the lowest energy that is looked at, so no onset is given.", "At 633 nm, depending on the polarisation, the reflectance runs from 15 to 19%, a contrast of 4 points.", "Between 0.5 and 5 eV, a small sphere of it in water absorbs with its most prominent peak at 0.97 eV, where its cross-section for each volume is 17 μm² per μm³ and ε is −2.0 + 3.9i for the polarisation that absorbs most. By 5 eV that cross-section has risen further, to 57. The sphere's plasmon needs ε₁ near −3.5 and a small ε₂.", "From 1.10 eV to 1.43 eV, ε₁ is negative for one polarisation and positive for another, and that is the widest of several such stretches. But to count as hyperbolic it has to be larger in size than ε₂ in both, and no such range is 0.05 eV wide. Within that stretch it comes nearest at 1.28 eV, where ε is −2.6 + 6.9i at 55° from a and 2.2 + 1.4i at 38° from b.", "The order of its spins splits polarisations that the structure makes alike, so its contrast between polarisations and any hyperbolic range may owe something to that order, and aren't given as values.", "The remaining notes are on the crystal's structure and ground state.", "A distortion to a lower symmetry shifts atoms by up to 0.08 Å, which is averaged out in the structure that is given.", "Spin–orbit coupling takes the ground state's density of states at the Fermi level from 0.22 to 0.45 per eV per atom."]}, "run_times": {"this_property": ["r²SCAN single point with independent-particle optics (22 atoms, 7×7×7 k-mesh, 231 bands, k·p interpolation between the k-points, spin-polarised): 93 s on 16 vCPUs (AMD EPYC)."]}}